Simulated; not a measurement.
{"property": "how strain changes a hop's barrier", "host": "zinc-blende BAs", "formula": "BAs", "defect": "an interstitial Ni", "symbol": "Ni_i", "method": "Plane-wave PAW DFT, in a supercell of 256 sites with one k-point away from Γ, Gaussian smearing of 0.01 eV and no symmetry, at 0 K and without vibrations, dispersion or spin–orbit coupling. The starts are the lowest form and the highest saddle of the lowest path for long-range travel that a search with elastic bands had found in r²SCAN, without strain and with an older build. r²SCAN relaxed the atoms to 0.005 eV/Å without strain, and to 0.01 at each strain of the series. The saddle, to twice those forces, came from a minimum-mode search that tested its curvature and order once but not its ends, and was mostly followed by relaxations across that mode and our own Newton steps along it. HSE06 and PBEsol each moved the atoms again, without strain. Each method has its own lattice and elastic constants, and its cutoff's middle is 570 eV in r²SCAN, 390 eV in HSE06 and 390 eV in PBEsol. Each relaxed cell was searched for lower electronic states. A strained one starts from the unstrained structure and magnetic order, so another form may come lower under strain. Dipoles come from the stress less the perfect supercell's, averaged over the defect's own symmetry.", "known_error": "This kind missed its check against measurements. The main methods missed five measured migration volumes, all small, by 93% of their mean size on average. Only one was in a host with a gap, germanium, where r²SCAN has the right sign but over twice the size. No saddle's anisotropy was checked. A migration volume can depend on the supercell's size, mostly in oxides and Ge. In r²SCAN a larger supercell changed 13 of 77 migration volumes by over 10% and 0.5 Å³, with a median of 19% among those. Ten of them were among the 32 in oxides, and two among the five in Ge.", "definitions": "Strain and stress are positive in tension. The conventional cell's a lies along x and its b in the plane of x and y, and tensors are listed as xx, yy, zz, yz, xz and xy. The elastic dipole is minus the formation energy's slope in the strain, with the atoms' chemical potentials fixed. The relaxation volume is that energy's slope in the pressure, where 1 Å³ is 6.24 meV/GPa. It's the crystal's change of volume at a fixed number of sites. An atom's listed neighbours are only its nearest, and may leave out bonds that are over about a tenth longer. The barrier is the saddle's energy over the lowest form's, which needn't lie beside it, and leaves out the defect's formation. The migration dipole is the saddle's less the mean over the lowest form's orientations, and a positive migration volume means that pressure raises the barrier. Under biaxial strain the crystal is a film on the named plane with a free face, and under uniaxial stress a bar along the named direction with free sides, both by linear elasticity. Slopes are for the printed orientation under each equivalent plane or direction. The series takes at each sign the one that lowers the energy most, as if the defect could turn, and does so for the form and the saddle separately, so it gives the easiest copy of this hop, which needn't be enough for long-range travel. The barrier's slopes hold only while a strain splits the lowest form's orientations by less than kT.", "notes": ["This charge needn't be the stable one at a given Fermi level."], "host_crystal": {"space_group": "F-43m", "a_b_c_Å": {"r²SCAN": [4.784, 4.784, 4.784], "HSE06": [4.771, 4.771, 4.771], "PBEsol": [4.768, 4.768, 4.768]}, "volume_per_atom_Å3": {"r²SCAN": 13.69, "HSE06": 13.58, "PBEsol": 13.55}, "bulk_modulus_GPa": {"r²SCAN": 141, "HSE06": 146, "PBEsol": 140}, "elastic_constants_in_r²SCAN_GPa": {"C11": 289, "C12": 66, "C44": 157}, "band_gap_eV": {"r²SCAN": 1.38, "HSE06": 1.82, "PBEsol": 1.08}, "gap_under_pressure_meV_per_GPa": {"r²SCAN": -7.1, "HSE06": -6.7, "PBEsol": -7.1}}, "lowest_form": {"charge": 0, "net_spin_μB": 0, "structure_in_r²SCAN": {"point_group_within_0.04_Å": "-43m", "in_words": "One Ni lies between the sites, with 4 B at 2.12 Å and 6 As at 2.46 Å.", "nearest_atoms_Å": ["Ni 0.00 0.00 0.00", "B 1.22 1.22 1.22", "B 1.22 -1.22 -1.22", "B -1.22 1.22 -1.22", "B -1.22 -1.22 1.22", "As 0.00 0.00 2.46", "As 0.00 0.00 -2.46", "As 0.00 -2.46 0.00", "As 2.46 0.00 0.00", "As -2.46 0.00 0.00", "As 0.00 2.46 0.00"]}, "Bader_charges_and_volumes_in_r²SCAN": "Ni +0.16 e and 9.7 Å³; the perfect host's As -0.22 e and 18.7 Å³; the perfect host's B +0.22 e and 8.7 Å³", "elastic_dipole_eV": {"r²SCAN": [7.0, 7.0, 7.0, 0.0, 0.0, 0.0], "HSE06": [7.1, 7.1, 7.1, 0.0, 0.0, 0.0], "PBEsol": [6.9, 6.9, 6.9, 0.0, 0.0, 0.0]}, "relaxation_volume_Å3": {"r²SCAN": 8.0, "HSE06": 7.8, "PBEsol": 7.9}}, "saddle": {"charge": 0, "net_spin_μB": 0, "structure_in_r²SCAN": {"point_group_within_0.04_Å": "mm2", "in_words": "One Ni lies between the sites, with 4 As at 2.20 to 2.23 Å and 6 B at 2.34 to 2.48 Å.", "nearest_atoms_Å": ["Ni 0.00 0.00 0.00", "As -1.29 -1.29 -1.22", "As 1.29 1.29 -1.22", "As 1.27 -1.27 1.34", "As -1.26 1.26 1.34", "B 0.00 0.00 -2.34", "B -0.01 -2.41 0.06", "B 2.41 0.01 0.06", "B -2.41 -0.01 0.06", "B 0.01 2.41 0.06", "B 0.00 0.00 2.48"]}, "Bader_charges_and_volumes_in_r²SCAN": "Ni +0.16 e and 10.1 Å³", "elastic_dipole_eV": {"r²SCAN": [8.0, 8.0, 8.1, 0.0, 0.0, 0.9], "HSE06": [8.1, 8.1, 8.1, 0.0, 0.0, 0.0], "PBEsol": [7.6, 7.6, 7.6, 0.0, 0.0, 0.0]}, "relaxation_volume_Å3": {"r²SCAN": 9.2, "HSE06": 9.0, "PBEsol": 8.6}}, "hop": {"largest_moves_between_its_ends": "Ni by (-2.4, 2.4, 0.0) Å", "barrier_eV": {"r²SCAN": 1.07, "HSE06": 1.09, "PBEsol": 1.04}, "migration_dipole_eV": {"r²SCAN": [1.0, 1.0, 1.0, 0.0, 0.0, 0.9], "HSE06": [1.0, 1.0, 1.0, 0.0, 0.0, 0.0], "PBEsol": [0.6, 0.6, 0.6, 0.0, 0.0, 0.0]}, "migration_volume_Å3": {"r²SCAN": 1.1, "HSE06": 1.1, "PBEsol": 0.7}, "slopes_of_the_barrier": {"meV_per_%_of_biaxial_strain": {"(0 0 1), (0 1 0), (1 0 0)": {"r²SCAN": -15, "HSE06": -15, "PBEsol": -9}}, "meV_per_%_of_strain_under_uniaxial_stress": {"[1 1 0]": {"r²SCAN": -16, "HSE06": -8, "PBEsol": -5}, "[1 -1 0]": {"r²SCAN": 1, "HSE06": -8, "PBEsol": -5}, "[1 0 -1], [0 1 1], [0 1 -1], [1 0 1]": {"r²SCAN": -8, "HSE06": -8, "PBEsol": -5}}}, "classical_rates_with_an_assumed_prefactor_of_1e13_per_s": {"at_400_°C": {"log10_of_hops_per_s": {"r²SCAN": 5.0, "HSE06": 4.8, "PBEsol": 5.2}, "factor_at_1_GPa_of_pressure": {"r²SCAN": 0.89, "HSE06": 0.89, "PBEsol": 0.92}, "range_of_the_methods_in_decades": 0.4}}}, "agreement_of_the_methods": "Each of the defect's volumes and slopes has 3 methods. Of the 5 that aren't close to zero, they agree on every sign, and their range is a median 36% of the largest size.", "series_in_r²SCAN": {"hydrostatic_pressure": {"volume_change_%": [-1.5, 0.0, 1.5], "pressure_GPa": [2.18, 0.0, -2.04], "lowest_form": {"change_in_formation_energy_meV": [108, 0, -103], "mean_distance_from_Ni_to_its_4_nearest_B_Å": [2.109, 2.118, 2.126]}, "saddle": {"change_in_formation_energy_meV": [123, 0, -118], "mean_distance_from_Ni_to_its_4_nearest_As_Å": [2.209, 2.216, 2.225]}, "barrier_eV": [1.084, 1.07, 1.054]}, "biaxial_strain_on_(0 0 1)_unless_another_is_named": {"strain_%": [-2.0, -1.0, 0.0, 1.0, 2.0], "stress_GPa": [-7.02, -3.38, 0.0, 3.12, 6.01], "volume_change_per_unit_strain": 1.54, "lowest_form": {"change_in_formation_energy_meV": [224, 110, 0, -107, -211], "mean_distance_from_Ni_to_its_4_nearest_B_Å": [2.101, 2.109, 2.118, 2.126, 2.134]}, "saddle": {"plane": ["(0 0 1)", "(0 0 1)", null, "(0 1 0)", "(0 1 0)"], "change_in_formation_energy_meV": [236, 121, 0, -127, -260], "mean_distance_from_Ni_to_its_4_nearest_As_Å": [2.202, 2.209, 2.216, 2.226, 2.235]}, "barrier_eV": [1.082, 1.08, 1.07, 1.049, 1.021]}, "uniaxial_stress_along_[1 1 0]_unless_another_is_named": {"strain_%": [-1.0, 0.0, 1.0], "stress_GPa": [-3.29, 0.0, 3.1], "volume_change_per_unit_strain": 0.76, "lowest_form": {"change_in_formation_energy_meV": [50, 0, -56], "mean_distance_from_Ni_to_its_4_nearest_B_Å": [2.115, 2.118, 2.123]}, "saddle": {"direction": ["[1 -1 0]", null, "[1 1 0]"], "change_in_formation_energy_meV": [41, 0, -81], "mean_distance_from_Ni_to_its_4_nearest_As_Å": [2.217, 2.216, 2.224]}, "barrier_eV": [1.061, 1.07, 1.045]}}, "run_times": ["r²SCAN relaxation and search for lower states of the perfect supercell, in the DFT code (256 atoms): 246 s on 32 vCPUs (AMD EPYC).", "r²SCAN relaxation and search for lower states, in the DFT code (257 atoms): 522 s on 32 vCPUs (AMD EPYC 9755).", "r²SCAN relaxations and searches for lower states under strain of the perfect supercell, in the DFT code, 5 runs (256 atoms): 313 to 777 s each on 32 vCPUs (AMD EPYC).", "r²SCAN relaxations and searches for lower states under strain, in the DFT code (257 atoms): 2,416 s on 32 vCPUs (Intel Xeon 6975P-C).", "r²SCAN saddle search and search for lower states, in the DFT code (257 atoms): 2,061 s on 32 vCPUs (Intel Xeon 6975P-C).", "r²SCAN saddle searches and searches for lower states under strain, in the DFT code (257 atoms): 3,026 s on 32 vCPUs (Intel Xeon 6975P-C).", "HSE06 relaxation and search for lower states of the perfect supercell, in the DFT code (256 atoms): 41 s on one H200.", "HSE06 relaxation and search for lower states, in the DFT code (257 atoms): 58 s on one H100.", "HSE06 saddle search and search for lower states, in the DFT code (257 atoms): 61 s on one H100.", "PBEsol relaxation and search for lower states of the perfect supercell, in the DFT code (256 atoms): 328 s on 16 vCPUs (AMD EPYC 9755).", "PBEsol relaxation and search for lower states, in the DFT code (257 atoms): 254 s on 16 vCPUs (Intel Xeon 6975P-C).", "PBEsol saddle search and search for lower states, in the DFT code (257 atoms): 305 s on 16 vCPUs (Intel Xeon 6975P-C)."]}